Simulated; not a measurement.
{"formula": "KGaI4", "space_group": "P2_1/c", "property": "orbital make-up of the electronic states", "method": {"name": "r²SCAN+rVV10, with Löwdin's projections of the states", "program": "our DFT code", "known_error": "In our tests on 61 crystals, our DFT code and VASP agreed within 0.05 eV on a centre and 1 point on a share nine times in ten, but another choice of orbitals often changes a share by 10 to 60% of itself, and typically moves a centre by 0.1 eV, or by 0.3 for an early metal's d and 0.7 for a metal's p."}, "notes": ["Our DFT code projects the states on free atoms' orbitals, made orthogonal by Löwdin's method, and our own script averages over energy, so counts and shares are approximate.", "A shell's centre is the mean energy of the middle 80% of its filled states, over all its element's atoms, and its marks are the means around their 10% and 90% points. Its count includes its share of the bonds, so a formally empty shell has one too.", "Energies are from the valence-band top, and states are counted down to −17 eV. A shell may have gaps between its marks, so its centre is a mean and needn't be a level. Weight in a distant band can pull a mark far out, and the centre too.", "The shares of the highest filled and the lowest empty state are means over any states that are degenerate with them. Those within 0.3 eV can differ, since a flatter band nearby can outweigh that state.", "The rest of the states lies in shells that aren't named, such as most elements' outer s, or in no orbital, as between the atoms. Most metals' empty p shells aren't projected on, so their neighbours' counts and shares take in part of that weight.", "These states are calculated without spin–orbit coupling, which would split I 5p.", "The remaining notes are on the crystal's structure and ground state.", "The gap of a halide in r²SCAN+rVV10 is typically 25 to 35% too narrow, by our tests.", "With spin–orbit coupling a gap in r²SCAN+rVV10 is usually too narrow, so it needn't be nearer the real one than the gap without."], "caution": "The crystal's structure or ground state is in some doubt; see the notes after the results.", "values": {"filled_shells": {"K 3p": {"electrons_per_atom": 6.0, "centre_eV": -12.9, "lower_mark_eV": -13.0, "upper_mark_eV": -12.8}, "Ga 4s": {"electrons_per_atom": 1.1, "centre_eV": -6.72, "lower_mark_eV": -12.3, "upper_mark_eV": -5.4}, "Ga 4p": {"electrons_per_atom": 1.8, "centre_eV": null, "lower_mark_eV": null, "upper_mark_eV": -2.0}, "I 5p": {"electrons_per_atom": 5.3, "centre_eV": -1.36, "lower_mark_eV": -3.2, "upper_mark_eV": -0.4}}, "shares_within_0.3_eV_of_the_valence_band_top_percent": {"I 5p": 99, "the rest": 1}, "shares_within_0.3_eV_of_the_conduction_band_bottom_percent": {"I 5p": 49, "Ga 4s": 40, "Ga 4p": 1, "the rest": 10}, "shares_of_the_highest_filled_state_percent": {"I 5p": 99}, "shares_of_the_lowest_empty_state_percent": {"I 5p": 48, "Ga 4s": 42, "Ga 4p": 1, "the rest": 10}}, "structure": {"cell": {"a": 8.053, "b": 7.803, "c": 16.067, "beta": 96.56}, "sites": [["K", "4e", 0.2403, -0.0055, 0.1419], ["Ga", "4e", 0.2578, 0.6393, 0.3613], ["I", "4e", 0.0798, 0.7335, 0.9689], ["I", "4e", 0.0758, 0.6026, 0.2202], ["I", "4e", 0.3626, 0.1567, 0.912], ["I", "4e", 0.4933, 0.6484, 0.8398]], "relaxed_in": "r²SCAN+rVV10", "starting_structure": "a measured one from the Crystallography Open Database"}, "ground_state": {"method": "r²SCAN+rVV10", "program": "our DFT code", "energy_above_hull_meV_per_atom": 0, "magnetic_order": "none"}, "notes_on_the_results": {"notes": ["Part of Ga 4p lies far down, among the s bands, which pull its lower mark down to −11.6 eV, and can pull its centre too, which comes out at −5.03 eV, so neither is given as a value.", "The highest energy at which K 3p holds most of the states is −12.83 eV, and the next band begins 0.35 eV above that.", "The remaining notes are on the crystal's structure and ground state.", "The ground state's band edges weren't searched for again with spin–orbit coupling, so its gap with that may be too wide."]}, "run_times": {"this_property": ["Our DFT code, r²SCAN+rVV10 single point with density of states (24 atoms, 48 k-points, 196-point k-mesh for the density of states): 2.4 min on 16 vCPUs (AMD EPYC)."]}}